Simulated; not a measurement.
{"formula": "Sc2ZnAl2", "space_group": "C2/m", "property": "plasma frequency and Fermi velocity", "method": {"name": "r²SCAN", "program": "The DFT code and BoltzTraP2 26.3.1", "known_error": "In our tests on 28 metals, its plasma frequencies missed the measured ones by 13% in the median and were mostly too high, most of all in the magnets Fe and FeSn, at 1.7 and 2.6 times the measured."}, "notes": ["BoltzTraP2 interpolated the bands from 3335 irreducible k-points. The sums over the Fermi surface are at 300 K, without spin–orbit coupling. The plasma frequency is Drude's, unscreened. All electrons are taken to have one mean free path λ, which isn't calculated. Correlations that make electrons heavier are left out.", "These are the figures of the magnetic order that is given, and can change much with that order."], "caution": "The crystal's structure or ground state is in some doubt; see the notes after the results.", "values": {"plasma_frequency_eV": 2.32, "rms_fermi_velocity_1e5_m_per_s": 2.54, "resistivity_times_mean_free_path_1e-16_ohm_m2": 26.0, "lowest_plasma_frequency_eV": 2.11, "highest_plasma_frequency_eV": 2.57, "resistivity_times_mean_free_path_along_best_axis_1e-16_ohm_m2": 22.2, "resistivity_times_mean_free_path_along_worst_axis_1e-16_ohm_m2": 29.5}, "structure": {"cell": {"a": 10.101, "b": 4.306, "c": 9.662, "beta": 114.6}, "sites": [["Sc", "4i", 0.0264, 0, 0.3396], ["Sc", "4i", 0.1732, 0, 0.0892], ["Zn", "4i", 0.273, 0, 0.6633], ["Al", "4i", 0.3594, 0, 0.4216], ["Al", "4i", 0.4756, 0, 0.1246]], "relaxed_in": "r²SCAN", "starting_structure": "a calculated one from the Alexandria database"}, "ground_state": {"method": "r²SCAN", "program": "dft", "energy_above_hull_meV_per_atom": 52, "magnetic_order": "antiferromagnetic", "kind_of_order_is_decided_in_this_method": false}, "notes_on_the_results": {"notes": ["The plasma frequency is 2.57 eV at 9° from [10−1], 2.25 along b and 2.11 at 12° from [101], with a root mean square of 2.32. On their own k-mesh, these sums have 0.61 states per eV and atom at the Fermi level.", "The resistivity times λ is 22.2 × 10⁻¹⁶ Ω m² at 5° from [10−1], 27.5 along b and 29.5 at 8° from [101], with a harmonic mean of 26.0.", "The remaining notes are on the crystal's structure and ground state.", "The magnetic order is undecided, since the lowest states are too close to rank with confidence. Only some starts reach its moments, and DFT often gives such a metal moments that the real one lacks, so this one's may not be real."]}, "run_times": {"this_property": ["r²SCAN single point with band energies, 14 runs (20 atoms, 288 k-points, spin-polarised): from 51 s (bands at 64 k-points) to 2.6 min (bands at 667 k-points) on 16 vCPUs (AMD EPYC), summing to 25 min.", "BoltzTraP2, band interpolation and Boltzmann transport, 4 runs (20 atoms): from 6 s (24 bands, 64 irreducible k-points) to 14 s (26 bands, 1,132 irreducible k-points) on 4 vCPUs (AMD EPYC), summing to 34 s.", "BoltzTraP2, band interpolation and Boltzmann transport (20 atoms, 26 bands, 3,335 irreducible k-points): 2.0 min on 32 vCPUs (AMD EPYC).", "Together these used 7.9 vCPU-hours."]}}